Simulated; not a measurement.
{"formula": "Ca2CoRu3Si4", "space_group": "P-4m2", "property": "Mössbauer parameters", "of": {"nucleus": "99Ru"}, "method": {"name": "r²SCAN", "program": "dft", "known_error": "In our tests its isomer shifts missed 11 measured ones by 0.06 mm/s on average, of a range of 1.9."}, "notes": ["The parameters are for atoms at rest. Velocities are for the γ ray of 89.4 keV. The coupling is eQVzz, for the excited level's tabulated quadrupole moment Q of +231 mb (Stone, IAEA, INDC(NDS)-0833, 2021). A site's number counts its element's sites in the structure's order.", "The isomer shift is against Ru metal, from the density at the nucleus by a straight line that is fitted to the measured shifts of 11 sites. Four of those are complex ions, which we calculated in salts of our own choice. We haven't compared this nucleus's calculated couplings with measured ones.", "The remaining notes are on the crystal's structure and ground state.", "r²SCAN puts the magnetic metals Cr, Fe and Co too low in energy beside many of their compounds, so one that has been made can seem unstable, most of all where that element is among its competing phases."], "structure": {"cell": {"a": 4.111, "c": 9.71}, "sites": [["Ca", "2g", 0, 0.5, 0.2481], ["Co", "1a", 0, 0, 0], ["Ru", "1b", 0.5, 0.5, 0], ["Ru", "1c", 0.5, 0.5, 0.5], ["Ru", "1d", 0, 0, 0.5], ["Si", "2g", 0, 0.5, 0.617], ["Si", "2g", 0, 0.5, 0.8861]], "relaxed_in": "r²SCAN", "starting_structure": "a calculated one, made by putting other elements into a structure from the Materials Project or the Crystallography Open Database and relaxing it with the learned potential PET-OMat"}, "values": {"sites": {"Ru1": {"isomer_shift_mm_per_s": -0.23, "quadrupole_coupling_mm_per_s": 0.23, "Vzz_1e21_V_per_m2": 3.03, "asymmetry": 0, "Vzz_axis": "along c"}, "Ru2": {"isomer_shift_mm_per_s": -0.28, "quadrupole_coupling_mm_per_s": 0.77, "Vzz_1e21_V_per_m2": 9.97, "asymmetry": 0, "Vzz_axis": "along c"}, "Ru3": {"isomer_shift_mm_per_s": -0.28, "quadrupole_coupling_mm_per_s": 0.8, "Vzz_1e21_V_per_m2": 10.3, "asymmetry": 0, "Vzz_axis": "along c"}}, "mean_isomer_shift_mm_per_s": -0.26}, "ground_state": {"method": "r²SCAN", "program": "dft", "energy_above_hull_meV_per_atom": 19, "magnetic_order": "none"}, "notes_on_the_results": {"notes": ["By Löwdin's projections, Ru1's d orbitals hold 7.61 electrons, and dxy + dx²−y² − (dxz + dyz)/2 − dz² is −0.25, with z along the axis of Vzz; Ru2's d orbitals hold 7.59 electrons, and dxy + dx²−y² − (dxz + dyz)/2 − dz² is −0.17, with z along the axis of Vzz; Ru3's d orbitals hold 7.59 electrons, and dxy + dx²−y² − (dxz + dyz)/2 − dz² is −0.16, with z along the axis of Vzz. These counts move charge from anions to cations, so they compare only between sites with like neighbours, and to about 0.03 electron. A positive imbalance makes Vzz more positive, but uneven p orbitals, which aren't counted, often outweigh it."]}, "run_times": {"this_property": ["r²SCAN single point with electric field gradients (10 atoms, 2,352 k-points): 23 s on 16 vCPUs (AMD EPYC).", "r²SCAN single point with electric field gradients (10 atoms, 1,152 k-points): 68 s on 4 vCPUs (AMD EPYC).", "r²SCAN single point (10 atoms, 576 k-points): 44 s on 4 vCPUs (AMD EPYC).", "Together these used 14 vCPU-minutes."]}}